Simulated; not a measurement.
{"formula": "Sr7H12Br2", "space_group": "P-6", "property": "elastic stiffness", "method": {"name": "r²SCAN, from the stresses under strains of about 1% with the atoms relaxed, at 0 K", "program": "dft", "known_error": "In our tests of r²SCAN on semiconductors and insulators without moments, the bulk modulus was typically 6% from the measured one (167 crystals), and the shear modulus 4%, mostly too high (57)."}, "notes": ["The constants are the independent ones, in Voigt's notation, with x along a and y in the plane of a and b.", "The first three moduli are a polycrystal's, as Hill's means of Reuss's and Voigt's bounds, and they give the sound speeds and the Debye temperature. The hydrostatic bulk modulus is a single crystal's, in the limit of zero pressure. The minimum conductivity is Cahill's estimate of what vibrations alone would carry in the same solid fully disordered, at high temperature, and isn't the crystal's.", "An elastically stable crystal can still have unstable vibrations.", "The remaining notes are on the crystal's structure and ground state.", "The gap in r²SCAN is typically 20 to 30% too narrow, by our tests."], "structure": {"cell": {"a": 10.047, "c": 4.003}, "sites": [["Sr", "1a", 0, 0, 0], ["Sr", "3j", 0.4079, 0.1001, 0], ["Sr", "3k", 0.1098, 0.7169, 0.5], ["H", "3j", 0.121, 0.2746, 0], ["H", "3j", 0.4236, 0.3622, 0], ["H", "3k", 0.0501, 0.4396, 0.5], ["H", "3k", 0.2135, 0.1088, 0.5], ["Br", "1c", "1/3", "2/3", 0], ["Br", "1f", "2/3", "1/3", 0.5]], "relaxed_in": "r²SCAN", "starting_structure": "a calculated one from the Materials Project"}, "values": {"bulk_modulus_GPa": 39.0, "shear_modulus_GPa": 28.1, "young_modulus_GPa": 68.0, "poisson_ratio": 0.21, "elastically_stable": true, "elastic_constants_GPa": {"C11": 71.7, "C12": 20.2, "C13": 21.7, "C33": 81.2, "C44": 30.7}, "density_g_per_cm3": 3.73, "hydrostatic_bulk_modulus_GPa": 39.0, "bulk_modulus_bounds_GPa": [39.0, 39.1], "shear_modulus_bounds_GPa": [28.0, 28.2], "universal_anisotropy_index": 0.03, "bulk_over_shear_modulus": 1.39, "young_moduli_along_x_y_z_GPa": [62.8, 62.8, 71.0], "linear_compressibilities_along_x_y_z_per_TPa": [9.13, 9.13, 7.44], "longitudinal_sound_speed_km_per_s": 4.53, "transverse_sound_speed_km_per_s": 2.75, "mean_sound_speed_km_per_s": 3.03, "debye_temperature_K": 354, "minimum_lattice_thermal_conductivity_W_per_m_K": 0.85}, "ground_state": {"method": "r²SCAN", "program": "dft", "energy_above_hull_meV_per_atom": 0, "magnetic_order": "none"}, "run_times": {"this_property": ["r²SCAN relaxation in a fixed cell for the elastic constants, 5 runs (21 atoms, 63 k-points): from 8 s (2 steps) to 39 s (3 steps) on 16 vCPUs (AMD EPYC), summing to 98 s."]}}